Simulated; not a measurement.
{"formula": "PbHgMnO4", "space_group": "Imma", "property": "relaxed structure and formation energy", "method": {"name": "r²SCAN+U (U = 1.7 eV on Mn)", "program": "dft", "known_error": "On oxides and halides with a U in our tests, it missed measured formation enthalpies by 0.03 eV per atom and volumes by 1% on average. Its competing phases and elements may have used any of our builds. Put on one zero, their energies agreed within 0.13 meV per atom in nine of ten, but about one magnetic run in fifty ended in another state."}, "notes": ["A learned potential took the relaxation's first steps, and DFT finished it. No distortion of lower symmetry was looked for, except any that an order of spins or orbitals brings, so the crystal may be unstable against one.", "The values with spin–orbit coupling rest on a further run, with no atom moved and the spins started along c. All the others leave it out. In our tests on four compounds of Pb, formation energies lay 0.12 eV per atom below measured enthalpies on average without the coupling, and 0.03 below with it.", "The hull is built from a list of measured and predicted phases of these elements, in the same method. Most of those were relaxed by a learned potential and then loosely by DFT, which in a few left the potential's cell as it was.", "The energies of the metals with a U, and of O₂, F₂ and Cl₂, each have a shift that is fitted to measured formation enthalpies.", "The states at the Fermi level are averaged over about 0.1 eV.", "A label such as O1 counts that element's sites, in the structure's order.", "Our list of phases has no other structure of this formula, so none was compared.", "r²SCAN+U can choose the wrong magnetic order, or give one to a crystal that really has none."], "caution": "Some of these results are doubtful; see the notes after them.", "structure": {"cell": {"a": 6.362, "b": 6.704, "c": 9.399}, "sites": [["Pb", "4a", 0, 0, 0], ["Hg", "4e", 0, 0.25, 0.6501], ["Mn", "4c", 0.25, 0.25, 0.25], ["O", "8h", 0, 0.0431, 0.2331], ["O", "8i", 0.2279, 0.25, 0.0105]], "relaxed_in": "r²SCAN+U (U = 1.7 eV on Mn)", "before_relaxation": {"source": "a calculated one from the Alexandria database", "space_group": "Imma", "cell": {"a": 6.508, "b": 6.789, "c": 9.511}, "sites": [["Pb", "4a", 0, 0, 0], ["Hg", "4e", 0, 0.25, 0.6478], ["Mn", "4c", 0.25, 0.25, 0.25], ["O", "8h", 0, 0.0409, 0.2326], ["O", "8i", 0.2266, 0.25, 0.0106]]}}, "values": {"formation_energy_eV_per_atom": -1.181, "energy_above_hull_meV_per_atom": 169, "band_gap_eV": 0.0, "states_at_fermi_level_per_eV_per_atom": 0.1, "unenhanced_sommerfeld_coefficient_mJ_per_K2_per_mol_of_atoms": 0.23, "density_g_per_cm3": 8.73, "volume_Å3_per_atom": 14.32, "magnetic_order": "antiferromagnetic", "kind_of_order_is_decided_in_this_method": true, "net_moment_μB_per_formula_unit": 0.0, "formation_energy_with_spin_orbit_eV_per_atom": -1.144, "band_gap_with_spin_orbit_eV": 0.0, "states_at_fermi_level_with_spin_orbit_per_eV_per_atom": 0.1, "dimensions_of_bonding": 3, "is_polar": false, "nearest_neighbours_Å": {"Mn–O": 2.12, "Pb–O": 2.21, "Hg–O": 2.25}, "neighbours": {"Pb": "6 O (2 at 2.21 and 4 at 2.22 Å) [PbO₆ octahedron, angles 82 to 98°]", "Hg": "4 O (2 at 2.25 and 2 at 2.30 Å) [HgO₄ tetrahedron, angles 98 to 122°]", "Mn": "6 O (4 at 2.12 and 2 at 2.26 Å) [MnO₆ octahedron, angles 82 to 98°]", "O1": "2 Mn at 2.12 Å, 1 Pb at 2.21 Å and 1 Hg at 2.25 Å", "O2": "2 Pb at 2.22 Å, 1 Mn at 2.26 Å and 1 Hg at 2.30 Å"}, "shortest_distances_of_other_pairs_Å": {"Mn–Mn": 3.18, "Pb–Mn": 3.3, "Pb–Pb": 3.35, "Pb–Hg": 3.69, "Hg–Hg": 3.69, "Hg–Mn": 3.83}, "lowest_mixture_of_other_formulas": [{"formula": "PbMnO3", "space_group": "R-3", "share_of_atoms": 0.714, "formation_energy_eV_per_atom": -1.699, "structure_is_from": "Alexandria"}, {"formula": "HgO", "space_group": "Pnma", "share_of_atoms": 0.286, "formation_energy_eV_per_atom": -0.477, "structure_is_from": "the Materials Project"}], "energy_above_that_mixture_meV_per_atom": 169}, "notes_on_the_results": {"notes": ["Through its 6 O, Pb shares edges with 2 Pb and 4 Mn, and corners with 6 Hg. Through its 4 O, Hg shares corners with 6 Pb and 6 Mn. Through its 6 O, Mn shares edges with 4 Pb and 2 Mn, and corners with 6 Hg.", "The formation energy is relative to fcc Pb, solid Hg, Mn's fitted energy and O₂'s fitted energy.", "Occupations of the d shells' natural orbitals, out of 1 for each spin, with U = 1.7 eV on Mn: Mn, majority 1.00, 0.99 × 2, 0.98, 0.87 and minority 0.13, 0.10, 0.04, 0.03, 0.02.", "The electrons with a U may settle in several states, and this is the lowest that a search found in this cell.", "It has no gap, as the valence and conduction bands overlap, by at least 0.44 eV.", "With spin–orbit coupling it has no gap, as the valence and conduction bands overlap by at least 0.44 eV. Without it there is none, as they overlap by at least 0.44 eV. The two overlaps come from different k-points, so a change in them needn't all be the coupling's.", "The crystal comes out as a metal with its U, which suits insulators: a U favours moments, and an order of charges or orbitals that would open a gap can be missed."]}, "run_times": {"relaxation_and_ground_state": ["The learned potential PET-OMat, first guess at the structure, which DFT may not use (14 atoms): 14 s on 4 vCPUs (AMD EPYC).", "r²SCAN+U single point, 6 runs (spin-polarised): from 15 s (14 atoms, 48 k-points) to 29 s (28 atoms, 18 k-points, light settings) on 4 vCPUs (Intel Xeon), summing to 2.3 min.", "r²SCAN+U single point, 9 runs (spin-polarised): from 6 s (14 atoms, 5×5×5 k-mesh, light settings) to 58 s (28 atoms, 256 k-points) on 16 vCPUs, summing to 3.3 min.", "r²SCAN+U search for the lowest filling of the orbitals, 2 runs (spin-polarised, light settings): 31 s (14 atoms, 16 k-points) and 36 s (28 atoms, 8 k-points) on 4 vCPUs (Intel Xeon).", "r²SCAN+U relaxation, 2 runs (spin-polarised): 24 s (14 atoms, 192 k-points, 7 steps) and 83 s (28 atoms, 256 k-points, 5 steps) on 16 vCPUs (Intel Xeon).", "r²SCAN+U single point with band energies, 3 runs (28 atoms, 256 k-points, spin-polarised): from 25 s (bands at 24 k-points) to 2.1 min (bands at 126 k-points) on 16 vCPUs, summing to 3.2 min.", "r²SCAN+U single point with density of states (28 atoms, 75 k-points, 600-point k-mesh for the density of states, spin-polarised): 51 s on 16 vCPUs (Intel Xeon).", "r²SCAN+U+SOC single point with density of states (28 atoms, 75 k-points, 600-point k-mesh for the density of states): 3.3 min on 16 vCPUs (Intel Xeon).", "r²SCAN+U+SOC single point with band energies (28 atoms, 75 k-points, bands at 15 k-points): 41 s on 16 vCPUs (AMD EPYC).", "Together these used 3.7 vCPU-hours."]}}